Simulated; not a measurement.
{"material": "amorphous Hf₆₇Y₃₃ oxynitride with 28% N", "nominal_atomic_percent": {"Hf": 25.67, "N": 17.27, "O": 44.41, "Y": 12.65}, "how_its_cells_were_made": "The learned potential PET-MAD-S 1.6 cooled 6 melts of about 100 atoms (starting temperature 4200 to 4500 K) at 92 to 880 K/ps, with its pressure corrected to DFT's, to 45% of their starting temperature, and then to 300 K in a few ps. VASP, in r²SCAN+rVV10 without spin, then relaxed each glass's atoms and volume at 0 K. Springs kept the hot anions from pairing. So fast a quench leaves more disorder than a real glass has, and the composition may really crystallise or unmix.", "cell": "Number 3 of 6. One cell's values scatter about the glass's.", "atoms_in_the_cell": {"Hf": 25, "N": 17, "O": 44, "Y": 13}, "structure": {"method": "A learned potential's quench, last relaxed in r²SCAN+rVV10 by our DFT code.", "cubic_cell_side_angstrom": 10.969, "positions_angstrom": {"Hf": [[8.43, 2.38, 2.75], [1.72, 9.95, 5.22], [7.57, 10.45, 9.59], [0.44, 1.93, 5.29], [9.35, 10.41, 5.36], [2.84, 2.22, 2.99], [2.67, 2.27, 7.62], [10.92, 0.3, 2.48], [7.31, 7.65, 4.13], [1.88, 4.11, 10.33], [6.46, 9.8, 6.72], [10.73, 9.59, 10.65], [0.13, 4.05, 2.1], [5.03, 4.64, 7.67], [10.32, 6.45, 10.21], [7.69, 9.8, 1.89], [4.11, 9.6, 2.17], [5.67, 1.96, 1.19], [8.28, 4.71, 4.76], [5.26, 4.19, 4.43], [2.42, 7.97, 10.94], [7.77, 4.94, 9.12], [0.27, 0.05, 8.0], [5.52, 1.7, 9.07], [7.5, 5.41, 1.57]], "N": [[2.18, 3.38, 1.31], [9.99, 1.05, 6.6], [9.66, 0.08, 9.53], [8.48, 5.71, 10.8], [1.15, 2.29, 9.21], [9.07, 4.41, 2.92], [9.65, 9.88, 1.52], [10.21, 2.11, 1.64], [0.39, 7.69, 0.53], [1.8, 0.66, 6.62], [1.47, 9.86, 9.4], [2.63, 8.42, 6.39], [6.67, 0.88, 10.65], [5.92, 9.37, 8.61], [4.19, 0.77, 2.28], [1.53, 0.81, 3.87], [7.05, 2.92, 4.4]], "O": [[3.82, 5.67, 6.35], [9.66, 1.12, 4.02], [3.43, 7.68, 1.67], [3.69, 5.6, 3.84], [9.94, 8.17, 9.22], [8.4, 9.13, 6.63], [4.76, 10.55, 5.97], [6.32, 3.52, 8.95], [8.21, 7.32, 2.24], [8.34, 9.33, 3.84], [3.76, 9.69, 0.16], [3.54, 7.75, 9.22], [3.17, 4.31, 8.61], [7.21, 9.04, 0.09], [7.28, 3.28, 1.26], [0.8, 5.62, 9.04], [4.38, 2.36, 10.7], [0.57, 6.12, 6.43], [6.11, 6.07, 8.69], [5.86, 8.97, 2.86], [1.45, 3.41, 6.38], [3.02, 9.25, 3.79], [4.88, 3.55, 2.46], [0.0, 9.54, 6.57], [9.2, 5.82, 8.09], [4.68, 2.65, 7.24], [8.8, 6.71, 5.09], [7.06, 0.74, 2.48], [3.97, 2.62, 4.66], [8.97, 3.26, 8.67], [1.16, 10.72, 0.99], [0.02, 9.53, 4.03], [0.6, 5.9, 3.02], [1.05, 3.36, 3.82], [10.92, 4.42, 0.08], [9.63, 3.67, 5.77], [2.67, 5.91, 10.87], [6.97, 0.72, 7.97], [7.43, 0.31, 5.49], [6.05, 8.06, 5.63], [6.46, 4.67, 6.19], [3.7, 0.81, 8.76], [5.76, 6.02, 0.8], [6.57, 5.73, 3.65]], "Y": [[4.05, 7.63, 4.95], [9.94, 2.19, 10.35], [2.37, 6.54, 7.76], [5.59, 0.94, 4.42], [3.85, 5.42, 1.65], [10.73, 4.23, 7.61], [5.67, 7.69, 10.1], [10.37, 7.81, 2.64], [1.68, 5.19, 4.8], [9.89, 7.58, 7.01], [2.66, 0.71, 10.74], [8.05, 2.15, 6.66], [3.52, 9.7, 8.06]]}}, "density": {"method": "The volume that VASP's r²SCAN+rVV10 gave after the learned potential's quench.", "known_error": "It was 4% from the measured density (root mean square) in 45 oxide glasses and dense films.", "g_per_cm3": 8.25}, "thermal_conductivity": {"method": "Calculated by the harmonic theory of Allen and Feldman, in r²SCAN+rVV10 without spin, by our plane-wave PAW DFT code. That relaxed the cell's atoms again at its volume, to 0.003 eV/Å, and found its force constants by perturbation theory, at 500 eV and Γ. They were interpolated to 4×4×4 wavevectors, with the long-ranged forces of the Born charges. A mode's diffusivity sums its couplings to the others by the heat flux, and we gave that sum's delta function a Gaussian's standard deviation of 1.1 meV, which is four spacings of the lower half of the modes. The modes have Bose–Einstein statistics, and the structure is frozen at every temperature. Anharmonicity, the long free paths of sound waves, any electrons' heat and a film's interfaces are left out.", "known_error": "It usually reads low, and it failed its check on films. For about 55 bulk oxide glasses at room temperature, it gave a median 0.8 of the measured value, and 0.65 to 1.1 for eight in ten. About a quarter of those were measured as diffusivities, which we multiplied by our own heat capacities. For 19 oxide and nitride films the median was 0.8 too, but that range was 0.5 to 1.6, and it predicted the changes between one laboratory's films no better than assuming none. In–Zn and In–Ga–Zn oxides read 0.45 to 0.75, and no oxide of Hf or Zr could be checked. Other temperatures are nearly unchecked, and the cold values can be much lower still, as Si₃N₄'s was at 100 K.", "at_300_k_w_per_m_k": 0.821, "along_x_y_and_z_at_300_k_w_per_m_k": [0.794, 0.82, 0.848], "by_temperature_w_per_m_k": {"100 K": 0.423, "150 K": 0.573, "200 K": 0.685, "250 K": 0.765, "300 K": 0.821, "400 K": 0.89, "500 K": 0.928, "600 K": 0.95}}, "dielectric_response": {"method": "Perturbation theory in r²SCAN+rVV10 by our DFT code, on a shifted 2×2×2 mesh, with the ions' part from the harmonic modes at Γ. One soft mode can dominate that part in a cell.", "known_error": "These weren't themselves checked against measurements. In 356 oxide cells both constants were a median 2% above those of a method in VASP, whose static constant erred by about 25% against measured oxides. That one was 1.6 to 1.8 times too high for five of nine films with much La or Zr, and only 0.4 to 0.6 of the four highest measured constants, those of Nb₂O₅, SrTa₂O₆, LaLuO₃ and a bismuth borate.", "electronic_dielectric_constant": 5.06, "static_dielectric_constant": 21.9, "mean_born_charges_e": {"Hf": 4.78, "N": -3.22, "O": -2.62, "Y": 3.88}}, "notes_on_the_results": {"remarks": ["2 of the 6 melts showed Bragg peaks at first, and ended amorphous only when cooled again, faster."]}, "run_times": ["r²SCAN+rVV10 relaxation, perturbation theory with a field and Allen–Feldman sums in our DFT code (99 atoms): 941 s on 16 vCPUs (AMD EPYC)."]}